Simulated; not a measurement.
{"formula": "Hg2Cr2O8·H2O", "space_group": "C2/c", "property": "Seebeck coefficient against doping and temperature", "of": {"carriers": "electrons"}, "method": {"name": "Boltzmann equation at a constant relaxation time, on r²SCAN's bands with spin–orbit coupling and without rVV10", "program": "The DFT code and BoltzTraP2 26.3.1", "known_error": "In our only tests with gaps over 1 eV in r²SCAN, on three oxides and TiCoSb, whose gaps reach 2.2 eV, it fell short of all 14 measured coefficients, typically by a third. Our checks add no k-points between the lines that a note describes, so a value can occasionally be off by several times what they show, above all where many bands cross near an edge, as in a supercell."}, "notes": ["Each mass is that of one parabolic band with as many electrons and the same conductivity or Seebeck coefficient.", "The values without an axis are for grains of all orientations side by side. In so low a symmetry the axes are the conductivity's principal ones, which are found anew at each doping and temperature.", "While one sign of carrier conducts, the coefficient depends on how the relaxation time changes with energy, and not on its length. The second set of values has scattering in proportion to the density of states, which in doped crystals missed measurements by more, nearly always falling short, and sometimes had the wrong sign.", "Doping only moves the Fermi level in the static crystal's bands, which is crude at 10²¹ per cm³. Phonon drag and polarons are left out, and whether the crystal can be so doped or so heated isn't calculated.", "The remaining notes are on the crystal's structure and ground state.", "The gap in r²SCAN+rVV10 is typically 20 to 30% too narrow, by our tests."], "caution": "Some of these results are doubtful; see the notes after them.", "values": {"net_doping_per_cm3": [1e+18, 1e+19, 1e+20, 1e+21], "seebeck_coefficient_microvolt_per_K": {"300 K": [-722, -524, -326, -129], "600 K": [-770, -572, -373, -173], "900 K": [-800, -601, -403, -204]}, "seebeck_coefficient_with_scattering_by_density_of_states_microvolt_per_K": {"300 K": [-704, -506, -308, -117], "600 K": [-759, -561, -362, -163], "900 K": [-790, -592, -393, -194]}, "seebeck_coefficient_by_axis_microvolt_per_K": {"best conducting": {"300 K": [-728, -530, -331, -133], "600 K": [-768, -570, -371, -168], "900 K": [-793, -595, -396, -195]}, "second": {"300 K": [-689, -491, -293, -101], "600 K": [-776, -577, -380, -192], "900 K": [-820, -622, -424, -229]}, "third": {"300 K": [-723, -524, -326, -126], "600 K": [-784, -586, -387, -192], "900 K": [-829, -631, -433, -238]}}, "conductivity_over_relaxation_time_1e18_per_ohm_m_s": {"300 K": [0.0082, 0.082, 0.81, 7.2], "600 K": [0.0059, 0.058, 0.58, 5.2], "900 K": [0.0044, 0.044, 0.44, 4.0]}, "conductivity_over_relaxation_time_by_axis_1e18_per_ohm_m_s": {"best conducting": {"300 K": [0.019, 0.19, 1.9, 18], "600 K": [0.014, 0.14, 1.4, 13], "900 K": [0.01, 0.1, 1.0, 9.3]}, "second": {"300 K": [0.0035, 0.035, 0.34, 2.4], "600 K": [0.0022, 0.022, 0.22, 1.9], "900 K": [0.0018, 0.018, 0.18, 1.7]}, "third": {"300 K": [0.0018, 0.018, 0.18, 1.6], "600 K": [0.0013, 0.013, 0.13, 1.2], "900 K": [0.0011, 0.011, 0.11, 1.1]}}, "fermi_level_above_the_conduction_band_bottom_eV": {"300 K": [-0.17, -0.11, -0.04, 0.03], "600 K": [-0.38, -0.26, -0.14, -0.01], "900 K": [-0.61, -0.43, -0.25, -0.06]}, "conductivity_mass_in_electron_masses": {"300 K": [3.4, 3.4, 3.5, 3.9], "600 K": [4.8, 4.8, 4.9, 5.4], "900 K": [6.4, 6.4, 6.4, 7.0]}, "seebeck_mass_in_electron_masses": {"300 K": [5.9, 5.9, 5.8, 4.9], "600 K": [4.3, 4.3, 4.2, 3.8], "900 K": [3.6, 3.6, 3.5, 3.3]}, "highest_power_factor_over_relaxation_time_1e10_W_per_m_K2_s": {"300 K": 14, "600 K": 16, "900 K": 17}, "doping_at_that_power_factor_per_cm3": {"300 K": 5e+20, "600 K": 8e+20, "900 K": 1e+21}, "seebeck_coefficient_at_that_power_factor_microvolt_per_K": {"300 K": -184, "600 K": -193, "900 K": -204}, "gap_of_these_bands_eV": 2.34}, "structure": {"cell": {"a": 11.892, "b": 5.113, "c": 13.065, "beta": 108.53}, "sites": [["Hg", "8f", 0.1245, 0.2245, 0.3743], ["Cr", "8f", 0.1489, 0.3068, 0.0983], ["O", "4e", 0, 0.8538, 0.25], ["O", "8f", 0.049, 0.3617, 0.1651], ["O", "8f", 0.0857, 0.1701, 0.9847], ["O", "8f", 0.2008, 0.4001, 0.573], ["O", "8f", 0.2458, 0.3742, 0.8302], ["H", "8f", 0.0325, 0.264, 0.708]], "relaxed_in": "r²SCAN+rVV10", "starting_structure": "a measured one from the Crystallography Open Database"}, "ground_state": {"method": "r²SCAN+rVV10", "program": "dft", "energy_above_hull_meV_per_atom": 1, "magnetic_order": "none"}, "notes_on_the_results": {"notes": ["The bands have a gap of 2.34 eV, against a gap of 2.39 eV without spin–orbit coupling.", "The sums count the calculated bands' states within 1.2 eV of the band edges, with BoltzTraP2's limit on the Fermi function's argument (fd._FD_XMAX) set to 60. For the second set, our script finds the mean squared velocity at each energy in bins of 0.005 meV, on up to eight randomly shifted k-meshes.", "BoltzTraP2 interpolated the bands from 956 k-points that symmetry leaves distinct, and misses further points near the edges by about 1 meV. The crystal's lattice planes lie up to 12.4 Å apart, so each k-point near a band edge was put on a line of 16 across the zone, at right angles to those planes. As a check, the sums were repeated with lines of half as many, and with a Fourier series that is smoother from one line to the next, each time with other random shifts. That changes the given tables of Seebeck coefficients and conductivities by 2% or less, with a coefficient's size taken as at least 86 μV/K and at most 500.", "The highest power factor is sought among the dopings of 10¹⁷ to 10²¹ per cm³ that give the coefficient the carriers' own sign, and leave the Fermi level within 0.5 eV of the gap. At 900 K it is still rising at one of those limits."]}, "run_times": {"this_property": ["r²SCAN single point (30 atoms, 30 k-points): 13 s on 4 vCPUs (AMD EPYC).", "r²SCAN single point (30 atoms, 120 k-points): 19 s on 16 vCPUs (Intel Xeon).", "r²SCAN single point with band energies, 3 runs (30 atoms, 30 k-points): from 11 s (bands at 65 k-points) to 15 s (bands at 45 k-points) on 16 vCPUs (AMD EPYC), summing to 41 s.", "r²SCAN+SOC single point with band energies, 3 runs (30 atoms, 30 k-points): from 50 s (bands at 39 k-points) to 94 s (bands at 90 k-points) on 16 vCPUs (Intel Xeon), summing to 3.5 min.", "r²SCAN+SOC single point with band energies, 5 runs (30 atoms, 30 k-points, bands at 156 k-points): 2.0 to 6.8 min each on 16 vCPUs (Intel Xeon), summing to 19 min.", "BoltzTraP2, band interpolation and Boltzmann transport, 3 runs (30 atoms, 24 bands): from 21 s (484 irreducible k-points) to 35 s (956 irreducible k-points) on 4 vCPUs (AMD EPYC), summing to 90 s.", "Together these used 6.5 vCPU-hours."]}}